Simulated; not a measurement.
{"formula": "ScNiPdSn", "space_group": "F-43m", "property": "orbital make-up of the electronic states", "method": {"name": "r²SCAN, with Löwdin's projections of the states", "program": "our DFT code", "known_error": "In our tests on 61 crystals, our DFT code and VASP agreed within 0.05 eV on a centre and 1 point on a share nine times in ten, but another choice of orbitals often changes a share by 10 to 60% of itself, and typically moves a centre by 0.1 eV, or by 0.3 for an early metal's d and 0.7 for a metal's p."}, "notes": ["Our DFT code projects the states on free atoms' orbitals, made orthogonal by Löwdin's method, and our own script averages over energy, so counts and shares are approximate.", "A shell's centre is the mean energy of the middle 80% of its filled states, over all its element's atoms, and its marks are the means around their 10% and 90% points. Its count includes its share of the bonds, so a formally empty shell has one too.", "Energies are from the Fermi level, and states are counted down to −12 eV, or −17 for Sc 3d, Sn 5s and Sn 5p. A shell may have gaps between its marks, so its centre is a mean and needn't be a level. Weight in a distant band can pull a mark far out, and the centre too.", "Densities of states are of both spins, and are converged to about 5%, except beside narrow peaks and in dips. Those at the Fermi level are averaged over about 0.1 eV, so beside a steep edge they take in its tail.", "The rest of the states lies in shells that aren't named, such as most elements' outer s, or in no orbital, as between the atoms. Most metals' empty p shells aren't projected on, so their neighbours' counts and shares take in part of that weight.", "The d shell of Sc is wide enough to take in part of the neighbours' states, so its weight in the filled states and at the Fermi level can be too high.", "These states are calculated without spin–orbit coupling, which would split Sn 5p."], "structure": {"cell": {"a": 6.392}, "sites": [["Sc", "4a", 0, 0, 0], ["Ni", "4c", 0.25, 0.25, 0.25], ["Pd", "4d", 0.75, 0.75, 0.75], ["Sn", "4b", 0.5, 0.5, 0.5]], "relaxed_in": "r²SCAN", "starting_structure": "a calculated one from the Open Quantum Materials Database"}, "values": {"filled_shells": {"Sc 3d": {"electrons_per_atom": 1.9, "centre_eV": -2.57, "lower_mark_eV": -5.9, "upper_mark_eV": -0.4}, "Ni 3d": {"electrons_per_atom": 9.0, "centre_eV": -1.71, "lower_mark_eV": -2.8, "upper_mark_eV": -0.7}, "Pd 4d": {"electrons_per_atom": 9.3, "centre_eV": -3.78, "lower_mark_eV": -5.0, "upper_mark_eV": -2.0}, "Sn 5s": {"electrons_per_atom": 1.4, "centre_eV": -8.44, "lower_mark_eV": -9.6, "upper_mark_eV": -3.4}, "Sn 5p": {"electrons_per_atom": 3.2, "centre_eV": -3.6, "lower_mark_eV": -5.7, "upper_mark_eV": -0.7}}, "states_at_the_fermi_level_per_eV_per_atom": 0.49, "mean_states_per_eV_per_atom_in_ranges_from_the_fermi_level": {"−1.5 to 0 eV": 0.68, "−0.3 to 0 eV": 0.52, "0 to 0.3 eV": 0.52, "0 to 1.5 eV": 0.38}, "shares_at_the_fermi_level_percent": {"Ni 3d": 31, "Sc 3d": 25, "Sn 5p": 22, "Pd 4d": 13, "Sn 5s": 2, "the rest": 8}, "states_at_the_fermi_level_per_eV_per_atom_of_its_element": {"Sc 3d": 0.5, "Ni 3d": 0.6, "Pd 4d": 0.25, "Sn 5s": 0.032, "Sn 5p": 0.42}}, "ground_state": {"method": "r²SCAN", "program": "our DFT code", "energy_above_hull_meV_per_atom": 35, "magnetic_order": "none"}, "notes_on_the_results": {"notes": ["Within 1.5 eV of the Fermi level the density of states, per eV and atom and averaged over about 0.1 eV, is highest (2.01) at the lower end of that range. Within 1.5 eV of the Fermi level it is lowest (0.23) at −1.15 eV."]}, "run_times": {"this_property": ["Our DFT code, r²SCAN single point with density of states (4 atoms, 10×10×10 k-mesh, 18×18×18 k-mesh for the density of states): 20 s on 4 vCPUs (AMD EPYC)."]}}